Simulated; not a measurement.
{"formula": "CaRhTeO6", "space_group": "P-31c", "property": "magnetic ground state among collinear orders", "method": {"name": "r²SCAN", "program": "dft", "known_error": "On insulators without a U in our tests, it told rightly whether a magnet has a net moment or is an antiferromagnet in 124 of 135, missed measured ordered moments by 0.4 μB on average, and gave an order to 9 of 22 that really have none. Its competing phases and elements may have used any of our builds. Put on one zero, their energies agreed within 0.13 meV per atom in nine of ten, but about one magnetic run in fifty ended in another state."}, "notes": ["The moments are spins alone, and a site's is that within a sphere whose radius is about 0.4 of its atom's shortest bond. That holds only a third to three quarters of a 4d or 5d ion's spin.", "The values with spin–orbit coupling rest on a further run, with no atom moved and the spins started along c. All the others leave it out.", "The magnetic orders were compared without spin–orbit coupling, which is strong on Rh, and can change which is lowest."], "caution": "Some of these results are doubtful; see the notes after them.", "values": {"magnetic_order": "ferromagnetic", "kind_of_order_is_decided_in_this_method": false, "net_moment_μB_per_formula_unit": 1.0, "magnetisation_T": 0.1, "site_moments_μB": {"Rh": 0.51, "O": [0.14, 0.03, 0.0]}, "with_spin_orbit": {"sizes_of_spin_moments_μB": {"Rh": 0.5}, "net_spin_moment_μB_per_formula_unit": 0.99}, "without_it_on_the_same_k_points": {"sizes_of_spin_moments_μB": {"Rh": 0.51}, "net_spin_moment_μB_per_formula_unit": 1.0}, "list_of_orders_from_another_structure_or_filling": [{"order": "spins opposed in none of the Rh–Rh pairs at 5.15 Å and all at 5.81 Å", "energy_meV_per_magnetic_atom": -0.1}, {"order": "parallel spins", "energy_meV_per_magnetic_atom": 0}, {"order": "spins opposed in half of the Rh–Rh pairs at 5.15 Å and half at 5.81 Å", "energy_meV_per_magnetic_atom": 4.0}, {"order": "spins opposed in half of the Rh–Rh pairs at 5.15 Å and none at 5.81 Å", "energy_meV_per_magnetic_atom": 4.1}, {"order": "spins opposed in all of the Rh–Rh pairs at 5.15 Å and none at 5.81 Å", "energy_meV_per_magnetic_atom": 8.0}]}, "structure": {"cell": {"a": 5.178, "c": 10.044}, "sites": [["Ca", "2b", 0, 0, 0], ["Rh", "2c", "1/3", "2/3", 0.25], ["Te", "2d", "2/3", "1/3", 0.25], ["O", "12i", 0.0073, 0.3696, 0.6433]], "relaxed_in": "r²SCAN", "starting_structure": "a calculated one from the Alexandria database"}, "ground_state": {"method": "r²SCAN", "program": "dft", "energy_above_hull_meV_per_atom": 16}, "notes_on_the_results": {"notes": ["By their coarse meshes of k-points, the list's energies can be several meV off.", "The runs in the list of orders had another structure, spin state or filling of the orbitals than the ground state, so their energies don't measure the coupling of its spins.", "The magnetic order is undecided, since the lowest states are too close to rank with confidence. One of them has opposed spins and no net moment, and the values are for another.", "No state is clearly lower than this one, of those found from 15 collinear starts. The list's distances and energies, per Rh, are from rougher runs with fewer k-points, on one structure close to the final one. With the two compared states relaxed and with the full k-points, the best other state lies 0.1 meV per Rh lower. That is so slight that parallel spins are shown by convention. The gap depends on the order: in r²SCAN and on the same k-points, another state, with opposed spins and no net moment, has a gap that is 0.12 eV wider. The list leaves out further states, from +8.4 up.", "Parallel spins gain 58 meV per Rh on leaving the crystal's symmetry, under which the electrons share a degenerate level's orbitals equally. That comes from filling some of those orbitals rather than others, together with the distortion, and mostly from the filling if the atoms hardly move.", "A distortion to a lower symmetry strains the crystal by up to 1.3% and shifts atoms by up to 0.05 Å, which is averaged out in the structure that is given. Before that averaging, Rh has 6 O (2 at 1.94 and 4 at 2.02 Å).", "Without a U, the gap in r²SCAN of a compound with moments on an open d shell can be several times too narrow."]}}